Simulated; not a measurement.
{"formula": "Co3V(PO4)4", "space_group": "Pm", "property": "Bader charges", "method": {"name": "r²SCAN+U (U = 2.3 eV on Co and 1 eV on V), with Bader's analysis of the density", "program": "our DFT code", "known_error": "In our tests on over 100 crystals, our DFT code's and VASP's mean charges of an element differed by 0.01 e in the median, and by about 0.3 e at most, in perchlorates, where our DFT code's match a calculation with all the electrons."}, "notes": ["Sites are numbered by element in the order of the structure's list, and are given only where an element's atoms differ by 0.05 e or more.", "A Bader charge is not an oxidation state: in a salt it's usually smaller, and in an alloy it also counts how the atoms share the space.", "Our own script averages the atoms' charges, and gives any maximum of the density on a bond between two like atoms of a non-metal or metalloid to those atoms.", "The remaining notes are on the crystal's structure and ground state.", "In our tests on oxides, the gap in r²SCAN with a U missed measured ones by 0.5 eV on average, and was about as often too wide as too narrow.", "r²SCAN+U can choose the wrong magnetic order, or give one to a crystal that really has none."], "structure": {"cell": {"a": 4.78, "b": 5.791, "c": 9.737, "beta": 91.52}, "sites": [["Co", "1a", 0, 0, 0], ["Co", "1a", 0.4108, 0, 0.5078], ["Co", "1b", 0.5277, 0.5, 0.0488], ["V", "1b", 0.9307, 0.5, 0.5476], ["P", "1a", 0.5573, 0, 0.1809], ["P", "1a", 0.8743, 0, 0.6846], ["P", "1b", 0.0712, 0.5, 0.8702], ["P", "1b", 0.3434, 0.5, 0.3698], ["O", "1a", 0.1853, 0, 0.6724], ["O", "1a", 0.2422, 0, 0.1513], ["O", "1a", 0.6194, 0, 0.3318], ["O", "1a", 0.7983, 0, 0.838], ["O", "1b", 0.1213, 0.5, 0.7113], ["O", "1b", 0.3011, 0.5, 0.2169], ["O", "1b", 0.6572, 0.5, 0.4096], ["O", "1b", 0.7588, 0.5, 0.8872], ["O", "2c", 0.1893, 0.298, 0.4434], ["O", "2c", 0.2255, 0.2937, 0.9384], ["O", "2c", 0.7025, 0.2078, 0.1055], ["O", "2c", 0.7299, 0.2116, 0.6128]], "relaxed_in": "r²SCAN+U (U = 2.3 eV on Co and 1 eV on V)", "starting_structure": "a calculated one from the Alexandria database"}, "values": {"mean_charges_e": {"Co": 1.72, "V": 2.28, "P": 3.87, "O": -1.43}, "charges_of_unlike_sites_e": {"Co1": 1.82, "Co2": 1.52, "Co3": 1.84, "O1": -1.51, "O2": -1.41, "O3": -1.5, "O4": -1.37, "O5": -1.33, "O6": -1.48, "O7": -1.39, "O8": -1.46, "O9": -1.43, "O10": -1.44, "O11": -1.41, "O12": -1.46}, "mean_basin_volumes_Å3": {"Co": 8.5, "V": 7.2, "P": 2.8, "O": 14.1}}, "ground_state": {"method": "r²SCAN+U", "program": "our DFT code", "energy_above_hull_meV_per_atom": 78, "magnetic_order": "ferrimagnetic", "kind_of_order_is_decided_in_this_method": false}, "run_times": {"this_property": ["Our DFT code, r²SCAN+U single point with Bader charges (24 atoms, 168 k-points, spin-polarised): 1.8 min on 16 vCPUs (AMD EPYC)."]}}